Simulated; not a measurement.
{"formula": "TiAuZn", "space_group": "P-6m2", "property": "Mössbauer parameters", "of": {"nucleus": "197Au"}, "method": {"name": "r²SCAN", "program": "dft", "known_error": "Those of linear gold(I) were 11 to 38% too small, and those of square-planar gold(III) up to 1.9 mm/s off, most of all where the measured one is near zero. These runs use the DFT code's usual PAW data, as the ground state did."}, "notes": ["The hyperfine field rests on the calculated magnetic order, leaves out its orbital and dipolar parts, which can be as large, and isn't given as a value. It has hardly been tested at this nucleus, and may be several times off.", "Spin–orbit coupling is left out, which can move the gradients at and beside Au. In our tests it moved some heavy elements' by next to nothing, and Bi's in Bi₂Se₃ by over half.", "The gradients are those of the magnetic state, whose order, uneven filling of the orbitals or slight distortion can give a site a gradient or an asymmetry that the structure's symmetry forbids.", "The line was fitted to shifts from −1.47 to +2.45 mm/s, so one outside that range may be further off.", "The remaining notes are on the crystal's structure and ground state.", "A non-collinear magnetic order, of which none was calculated, may be lower.", "r²SCAN can give a metal moments that are too large, or that the real one lacks, and can choose the wrong order."], "caution": "The crystal's structure or ground state is in some doubt; see the notes after the results.", "values": {"sites": {"Au": {"isomer_shift_mm_per_s": null, "quadrupole_splitting_mm_per_s": 2.2, "Vzz_1e21_V_per_m2": 20.7, "asymmetry": 0.01, "Vzz_axis": "along c", "contact_hyperfine_field_T": null}}}, "structure": {"cell": {"a": 4.386, "c": 2.903}, "sites": [["Ti", "1a", 0, 0, 0], ["Au", "1d", "1/3", "2/3", 0.5], ["Zn", "1f", "2/3", "1/3", 0.5]], "relaxed_in": "r²SCAN", "starting_structure": "a calculated one from the Alexandria database"}, "ground_state": {"method": "r²SCAN", "program": "dft", "energy_above_hull_meV_per_atom": 50, "magnetic_order": "antiferromagnetic"}, "notes_on_the_results": {"notes": ["The parameters are for atoms at rest. Velocities are for the γ ray of 77.3 keV. The splitting has the sign of eQVzz, for the ground level's tabulated quadrupole moment Q of +547 mb (Stone, IAEA, INDC(NDS)-0833, 2021).", "At Au the isomer shift comes out as +3.98 mm/s.", "At Au the calculation gives a contact hyperfine field of size 12.5 T.", "By Löwdin's projections in the DFT code, Au's d orbitals hold 9.63 electrons, and dxy + dx²−y² − (dxz + dyz)/2 − dz² is −0.06, with z along the axis of Vzz. These counts move charge from anions to cations, so they compare only between sites with like neighbours, and to about 0.03 electron. A positive imbalance makes Vzz more positive, but uneven p orbitals, which aren't counted, often outweigh it.", "The isomer shift is against a source in Pt, from the density at the nucleus by a straight line that is fitted to the measured shifts of 12 sites. It misses those by nearly a fifth of their range, so the shift isn't given as a value.", "The remaining notes are on the crystal's structure and ground state.", "The crystal lies 50 meV per atom above another structure of this formula, one built by analogy with a form of CeAuZn, in space group P6_3/mmc."]}, "run_times": {"this_property": ["r²SCAN single point with electric field gradients (6 atoms, 4,032 k-points, spin-polarised): 57 s on 16 vCPUs (Intel Xeon).", "r²SCAN single point with electric field gradients on a coarser k-mesh as a check (6 atoms, 1,920 k-points, spin-polarised): 68 s on 4 vCPUs (Intel Xeon).", "r²SCAN single point (6 atoms, 910 k-points, spin-polarised): 2.1 min on 4 vCPUs (Intel Xeon).", "Together these used 28 vCPU-minutes."]}}